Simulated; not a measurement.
{"formula": "PtPb", "space_group": "P6_3/mmc", "property": "relaxed structure and ground state", "method": {"name": "PBEsol", "program": "VASP 6.6.1", "in_general": "The crystal is relaxed with density functional theory in VASP, a plane-wave PAW code, using PBEsol, a GGA functional, with spin. DFT starts from a learned potential's guess (PET-MAD or PET-OMat) where that lies near the starting structure, and from the starting structure too where the guess goes far. A few collinear magnetic orders are tried wherever a moment survives, and the relaxation keeps the starting symmetry unless such an order lowers it. All this is at 0 K, for perfectly ordered crystals, without zero-point energy, spin–orbit coupling, a Hubbard U or long-range dispersion forces. VASP gives the energies, forces and stresses, and our own optimiser moves the atoms and the cell, with the stress corrected for the finite cutoff."}, "values": {"volume_Å3_per_atom": 21.93, "density_g_per_cm3": 15.23, "formation_energy_eV_per_atom": -0.204, "band_gap_eV": 0.0, "magnetic_order": "none"}, "structure": {"cell": {"a": 4.301, "c": 5.475}, "sites": [["Pt", "2a", 0, 0, 0], ["Pb", "2c", "1/3", "2/3", 0.25]], "relaxed_in": "PBEsol", "starting_structure": "a calculated one from the Materials Project", "before_relaxation": {"space_group": "P6_3/mmc", "cell": {"a": 4.327, "c": 5.525}, "sites": [["Pt", "2a", 0, 0, 0], ["Pb", "2c", "1/3", "2/3", 0.25]]}}, "notes_on_the_results": {"notes": ["Relaxed PtPb: space group P6_3/mmc, 4 atoms in the primitive cell, 21.93 Å³ per atom, 15.23 g/cm³", "Neighbours: Pt has 2 Pt at 2.74 Å and 6 Pb at 2.84 Å. Pb has 6 Pt at 2.84 Å. The shortest Pb–Pb distance is 3.70 Å.", "Formation energy: −0.204 eV per atom, from fcc Pt (space group Fm-3m) and fcc Pb (space group Fm-3m).", "Magnetism: no moments. No lower state came from starting with parallel or opposed spins.", "Band gap (PBEsol): none, so it is a metal. The density of states at the Fermi level, averaged over about 0.1 eV, is 0.50 per eV per atom."]}, "run_times": {"this_calculation": ["VASP, PBEsol single point, 8 runs (light settings): from 12 s (4 atoms, 384 k-points) to 2.2 min (8 atoms, 192 k-points, spin-polarised) on 16 vCPUs (AMD EPYC), summing to 8.1 min.", "The learned potential PET-OMat, finite-difference Hessian to precondition DFT's relaxation, 2 runs (4 atoms): 9 to 12 s each on 4 vCPUs.", "VASP, PBEsol relaxation, 2 runs (4 atoms, 3 steps): 45 s (294 k-points) and 1.9 min (1,470 k-points) on 16 vCPUs (AMD EPYC).", "VASP, PBEsol single point with band energies (4 atoms, 567 k-points, bands at 114 k-points): 37 s on 16 vCPUs (AMD EPYC).", "Together these used 3.0 vCPU-hours."]}}